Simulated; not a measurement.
{"formula": "MgMnO(PO4)", "space_group": "Cc", "property": "infrared spectrum", "method": {"name": "r²SCAN+U (U = 1.7 eV on Mn), from the harmonic vibrations at Γ and the Born charges, with those charges from Berry phases, and with the electronic permittivity in HSE06", "program": "dft", "known_error": "In our tests of r²SCAN on 200 measured infrared and Raman lines of 41 crystals, half of the frequencies were within 1.6% and nine in ten within 7%, soft ones worst, but no intensity was compared with a measurement; none of those tests was on a magnet."}, "notes": ["In our tests HSE06's electronic permittivity was 5% below the measured one in MnO, and 7 to 25% below PBEsol+U's in four oxides.", "By symmetry, the optical modes are 22A′ + 23A″, seen in both Raman and infrared spectra.", "Only a few kinds of bond are examined in naming a mode's motion, so it may also stretch others.", "The lines are at their harmonic, transverse frequencies. Stability away from Γ wasn't calculated. Intensities are areas, averaged over directions and for a mole of the formula as it's written. A relative one has the largest as 100. Brackets give the direction of the field that is absorbed. Only the main shares of the kinetic energy are given.", "The remaining notes are on the crystal's structure and ground state.", "In our tests on oxides, the gap in r²SCAN with a U missed measured ones by 0.5 eV on average, and was about as often too wide as too narrow.", "r²SCAN+U can choose the wrong magnetic order, or give one to a crystal that really has none."], "structure": {"cell": {"a": 6.769, "b": 8.294, "c": 6.79, "beta": 113.69}, "sites": [["Mg", "4a", 0, 0.1823, 0], ["Mn", "4a", 0.0647, 0.4911, 0.7987], ["P", "4a", 0.0826, 0.1451, 0.5565], ["O", "4a", 0.0214, 0.2373, 0.7187], ["O", "4a", 0.0715, 0.4114, 0.0563], ["O", "4a", 0.1754, 0.2641, 0.4417], ["O", "4a", 0.2388, 0.0045, 0.668], ["O", "4a", 0.3898, 0.4501, 0.8932]], "relaxed_in": "r²SCAN+U (U = 1.7 eV on Mn)", "starting_structure": "a calculated one from the Materials Project"}, "values": {"infrared_active_lines": 45, "strongest_line_cm-1": 637, "its_intensity_km_per_mol": 1262, "total_intensity_km_per_mol": 6703, "highest_polar_longitudinal_frequency_cm-1": 1150, "lines": [{"frequency_cm-1": 97, "symmetry": "A″ (∥ b)", "relative_intensity": 0, "raman_active": true, "kinetic_energy": "O 79%", "motion": "turns PO₄ groups"}, {"frequency_cm-1": 112, "symmetry": "A′ (⊥ b)", "relative_intensity": 0, "raman_active": true, "kinetic_energy": "O 68%"}, {"frequency_cm-1": 117, "symmetry": "A″ (∥ b)", "relative_intensity": 0, "raman_active": true, "kinetic_energy": "O 71%, Mg 15%"}, {"frequency_cm-1": 158, "symmetry": "A′ (⊥ b)", "relative_intensity": 0, "raman_active": true, "kinetic_energy": "O 46%, Mn 42%"}, {"frequency_cm-1": 180, "symmetry": "A″ (∥ b)", "relative_intensity": 0, "raman_active": true, "kinetic_energy": "O 57%, P 22%, Mg 19%", "motion": "shifts PO₄ groups"}, {"frequency_cm-1": 182, "symmetry": "A′ (⊥ b)", "relative_intensity": 7, "raman_active": true, "kinetic_energy": "Mg 48%, O 30%, Mn 18%"}, {"frequency_cm-1": 196, "symmetry": "A′ (⊥ b)", "relative_intensity": 5, "raman_active": true, "kinetic_energy": "Mg 44%, O 38%"}, {"frequency_cm-1": 218, "symmetry": "A″ (∥ b)", "relative_intensity": 1, "raman_active": true, "kinetic_energy": "O 69%, Mn 25%", "motion": "turns PO₄ groups"}, {"frequency_cm-1": 226, "symmetry": "A″ (∥ b)", "relative_intensity": 0, "raman_active": true, "kinetic_energy": "Mg 42%, O 39%"}, {"frequency_cm-1": 248, "symmetry": "A″ (∥ b)", "relative_intensity": 2, "raman_active": true, "kinetic_energy": "O 43%, Mg 27%, Mn 25%"}, {"frequency_cm-1": 252, "symmetry": "A′ (⊥ b)", "relative_intensity": 3, "raman_active": true, "kinetic_energy": "Mn 58%, O 32%"}, {"frequency_cm-1": 257, "symmetry": "A″ (∥ b)", "relative_intensity": 11, "raman_active": true, "kinetic_energy": "Mg 44%, O 31%, Mn 22%"}, {"frequency_cm-1": 265, "symmetry": "A′ (⊥ b)", "relative_intensity": 2, "raman_active": true, "kinetic_energy": "O 74%"}, {"frequency_cm-1": 268, "symmetry": "A′ (⊥ b)", "relative_intensity": 21, "raman_active": true, "kinetic_energy": "O 49%, Mn 38%"}, {"frequency_cm-1": 287, "symmetry": "A″ (∥ b)", "relative_intensity": 4, "raman_active": true, "kinetic_energy": "O 57%, Mn 18%, P 16%"}, {"frequency_cm-1": 295, "symmetry": "A″ (∥ b)", "relative_intensity": 1, "raman_active": true, "kinetic_energy": "Mn 42%, O 40%"}, {"frequency_cm-1": 305, "symmetry": "A′ (⊥ b)", "relative_intensity": 27, "raman_active": true, "kinetic_energy": "O 47%, Mg 42%"}, {"frequency_cm-1": 318, "symmetry": "A″ (∥ b)", "relative_intensity": 4, "raman_active": true, "kinetic_energy": "O 82%"}, {"frequency_cm-1": 327, "symmetry": "A′ (⊥ b)", "relative_intensity": 8, "raman_active": true, "kinetic_energy": "O 82%"}, {"frequency_cm-1": 329, "symmetry": "A″ (∥ b)", "relative_intensity": 3, "raman_active": true, "kinetic_energy": "Mn 45%, O 27%, Mg 23%"}, {"frequency_cm-1": 351, "symmetry": "A′ (⊥ b)", "relative_intensity": 13, "raman_active": true, "kinetic_energy": "O 74%, Mn 19%", "motion": "turns PO₄ groups"}, {"frequency_cm-1": 366, "symmetry": "A′ (⊥ b)", "relative_intensity": 0, "raman_active": true, "kinetic_energy": "Mg 48%, O 46%"}, {"frequency_cm-1": 401, "symmetry": "A′ (⊥ b)", "relative_intensity": 1, "raman_active": true, "kinetic_energy": "O 86%", "motion": "bends PO₄ groups"}, {"frequency_cm-1": 408, "symmetry": "A″ (∥ b)", "relative_intensity": 0, "raman_active": true, "kinetic_energy": "O 84%", "motion": "bends PO₄ groups"}, {"frequency_cm-1": 457, "symmetry": "A′ (⊥ b)", "relative_intensity": 0, "raman_active": true, "kinetic_energy": "O 95%", "motion": "bends PO₄ groups"}, {"frequency_cm-1": 468, "symmetry": "A″ (∥ b)", "relative_intensity": 14, "raman_active": true, "kinetic_energy": "Mg 43%, Mn 35%, O 20%", "motion": "stretches Mg–O"}, {"frequency_cm-1": 513, "symmetry": "A″ (∥ b)", "relative_intensity": 0, "raman_active": true, "kinetic_energy": "O 90%", "motion": "bends PO₄ groups"}, {"frequency_cm-1": 536, "symmetry": "A′ (⊥ b)", "relative_intensity": 9, "raman_active": true, "kinetic_energy": "O 72%, P 23%", "motion": "bends PO₄ groups"}, {"frequency_cm-1": 554, "symmetry": "A′ (⊥ b)", "relative_intensity": 8, "raman_active": true, "kinetic_energy": "O 71%, P 15%", "motion": "bends PO₄ groups"}, {"frequency_cm-1": 562, "symmetry": "A″ (∥ b)", "relative_intensity": 3, "raman_active": true, "kinetic_energy": "O 78%, P 18%", "motion": "bends PO₄ groups"}, {"frequency_cm-1": 566, "symmetry": "A′ (⊥ b)", "relative_intensity": 0, "raman_active": true, "kinetic_energy": "O 74%", "motion": "stretches Mg–O"}, {"frequency_cm-1": 585, "symmetry": "A″ (∥ b)", "relative_intensity": 1, "raman_active": true, "kinetic_energy": "O 75%, P 22%", "motion": "bends PO₄ groups"}, {"frequency_cm-1": 615, "symmetry": "A″ (∥ b)", "relative_intensity": 23, "raman_active": true, "kinetic_energy": "O 73%, Mn 21%", "motion": "stretches Mg–O and Mn–O"}, {"frequency_cm-1": 634, "symmetry": "A″ (∥ b)", "relative_intensity": 6, "raman_active": true, "kinetic_energy": "O 70%, P 25%", "motion": "bends PO₄ groups"}, {"frequency_cm-1": 637, "symmetry": "A′ (⊥ b)", "relative_intensity": 100, "raman_active": true, "kinetic_energy": "O 82%", "motion": "stretches Mn–O"}, {"frequency_cm-1": 653, "symmetry": "A′ (⊥ b)", "relative_intensity": 16, "raman_active": true, "kinetic_energy": "O 74%, P 19%", "motion": "bends PO₄ groups"}, {"frequency_cm-1": 708, "symmetry": "A″ (∥ b)", "relative_intensity": 1, "raman_active": true, "kinetic_energy": "O 97%", "motion": "stretches Mn–O"}, {"frequency_cm-1": 956, "symmetry": "A″ (∥ b)", "relative_intensity": 0, "raman_active": true, "kinetic_energy": "O 68%, P 32%", "motion": "stretches P–O antisymmetrically"}, {"frequency_cm-1": 974, "symmetry": "A′ (⊥ b)", "relative_intensity": 32, "raman_active": true, "kinetic_energy": "O 84%, P 15%", "motion": "stretches P–O"}, {"frequency_cm-1": 983, "symmetry": "A″ (∥ b)", "relative_intensity": 0, "raman_active": true, "kinetic_energy": "O 88%", "motion": "stretches P–O"}, {"frequency_cm-1": 985, "symmetry": "A′ (⊥ b)", "relative_intensity": 61, "raman_active": true, "kinetic_energy": "O 73%, P 27%", "motion": "stretches P–O"}, {"frequency_cm-1": 1012, "symmetry": "A′ (⊥ b)", "relative_intensity": 8, "raman_active": true, "kinetic_energy": "O 56%, P 44%", "motion": "stretches P–O antisymmetrically"}, {"frequency_cm-1": 1037, "symmetry": "A″ (∥ b)", "relative_intensity": 70, "raman_active": true, "kinetic_energy": "O 57%, P 42%", "motion": "stretches P–O antisymmetrically"}, {"frequency_cm-1": 1058, "symmetry": "A′ (⊥ b)", "relative_intensity": 53, "raman_active": true, "kinetic_energy": "O 62%, P 38%", "motion": "stretches P–O antisymmetrically"}, {"frequency_cm-1": 1095, "symmetry": "A″ (∥ b)", "relative_intensity": 7, "raman_active": true, "kinetic_energy": "O 61%, P 39%", "motion": "stretches P–O antisymmetrically"}]}, "ground_state": {"method": "r²SCAN+U", "program": "dft", "energy_above_hull_meV_per_atom": 46, "magnetic_order": "antiferromagnetic"}, "notes_on_the_results": {"notes": ["The Born charges, as means over directions and each element's atoms, are 2.19 for Mg, 3.57 for Mn, 3.70 for P and −1.89 for O. A line's dipole needn't follow from the mean Born charges, since their principal values run from 2.44 to 4.99 for Mn and from −4.13 to −1.02 for O."]}, "run_times": {"this_property": ["r²SCAN+U finite-difference Γ-point phonons with their ground state (32 atoms, 60 k-points, spin-polarised): 46 min on 16 vCPUs (Intel Xeon).", "r²SCAN+U single point with Berry-phase polarisation, 49 runs (32 atoms, 180 k-points, spin-polarised): 53 s to 4.9 min each on 16 vCPUs, summing to 99 min.", "HSE06 single point (32 atoms, 24 k-points, spin-polarised): 5.7 min on 16 vCPUs (AMD EPYC).", "HSE06 DFPT permittivity and Born charges with their ground state (32 atoms, 24 k-points, further k-points of its own for the field's response, spin-polarised): 10 min on 32 vCPUs (Intel Xeon).", "Together these used 46 vCPU-hours."]}}